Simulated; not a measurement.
{"formula": "BaCaCo2F8", "space_group": "P-1", "property": "altermagnetism and spin splitting", "method": {"name": "r²SCAN+U (U = 2.3 eV on Co)", "program": "dft", "known_error": "Its classing of a given order agreed with a second analysis for all 137 antiferromagnets in our tests, so it is as sure as the calculated order and structure."}, "notes": ["The remaining notes are on the crystal's structure and ground state.", "In our tests on five chlorides and bromides, the gap in r²SCAN with a U was up to 1.5 eV too narrow. We have tested no fluoride, whose gap may be several eV too narrow.", "r²SCAN+U can choose the wrong magnetic order, or give one to a crystal that really has none."], "structure": {"cell": {"a": 4.018, "b": 5.278, "c": 8.448, "alpha": 84.27, "beta": 89.78, "gamma": 82.49}, "sites": [["Ba", "1a", 0, 0, 0], ["Ca", "1b", 0, 0, 0.5], ["Co", "2i", 0.4321, 0.4559, 0.6911], ["F", "2i", 0.0641, 0.701, 0.3106], ["F", "2i", 0.121, 0.7631, 0.7399], ["F", "2i", 0.4461, 0.2611, 0.4898], ["F", "2i", 0.447, 0.2822, 0.9082]], "relaxed_in": "r²SCAN+U (U = 2.3 eV on Co)", "starting_structure": "a calculated one from the Alexandria database"}, "values": {"is_altermagnet": false, "largest_spin_moment_within_a_sphere_μB": 2.6}, "ground_state": {"method": "r²SCAN+U", "program": "dft", "energy_above_hull_meV_per_atom": 82, "magnetic_order": "antiferromagnetic"}, "notes_on_the_results": {"notes": ["In the calculated order, spins are opposed in all of the Co–Co pairs at 3.27 Å and in all at 4.02 Å. The real crystal's pattern can be another.", "It isn't an altermagnet, since a translation takes one spin's atoms to the other's, which makes the two spins' bands the same at every k-point. None of the orders that were searched is one."]}}